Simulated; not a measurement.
{"formula": "SrMn4O8", "space_group": "C2/m", "property": "electric field gradients and quadrupole couplings", "method": {"name": "r²SCAN+U (U = 1.7 eV on Mn)", "program": "dft", "known_error": "In our tests on 74 crystals, none a known magnet or with a U, 83 quadrupole couplings lay typically 10% from the measured ones, but small ones can be far off, and in four salts with nearly degenerate d orbitals Fe's Mössbauer splittings were mostly 1.6 to 3 times too large."}, "notes": ["The gradients are for atoms at rest. Vzz is the tensor's principal value of largest size. A coupling is the size of eQVzz/h, for the isotope's tabulated quadrupole moment Q (Stone, IAEA, INDC(NDS)-0833, 2021). A site's number counts its element's sites in the structure's order.", "The gradients are those of the magnetic state, whose order, uneven filling of the orbitals or slight distortion can give a site a gradient or an asymmetry that the structure's symmetry forbids. Where it makes a site's atoms differ, the largest is given. An NQR line leaves out the hyperfine field of that order, which would split it.", "The remaining notes are on the crystal's structure and ground state.", "In our tests on oxides, the gap in r²SCAN with a U missed measured ones by 0.5 eV on average, and was about as often too wide as too narrow.", "r²SCAN+U can choose the wrong magnetic order, or give one to a crystal that really has none."], "caution": "Some of these results are doubtful; see the notes after them.", "values": {"sites": {"Sr": {"Vzz_1e21_V_per_m2": -13.8, "asymmetry": 0.18, "isotope": "87Sr", "quadrupole_coupling_size_MHz": 102, "highest_NQR_line_MHz": 16.9}, "Mn1": {"Vzz_1e21_V_per_m2": 2.25, "asymmetry": 0.37, "Vzz_axis": "at 59° to its shortest bond (to O)", "isotope": "55Mn", "quadrupole_coupling_size_MHz": 18.0, "highest_NQR_line_MHz": 5.26}, "Mn2": {"Vzz_1e21_V_per_m2": -1.99, "asymmetry": 0.95, "Vzz_axis": "along b", "isotope": "55Mn", "quadrupole_coupling_size_MHz": 15.8, "highest_NQR_line_MHz": 4.22}, "O1": {"Vzz_1e21_V_per_m2": 3.51, "asymmetry": 0.63, "isotope": "17O", "quadrupole_coupling_size_MHz": 2.17, "highest_NQR_line_MHz": 0.61}, "O2": {"Vzz_1e21_V_per_m2": 4.13, "asymmetry": 0.71, "isotope": "17O", "quadrupole_coupling_size_MHz": 2.56, "highest_NQR_line_MHz": 0.71}, "O3": {"Vzz_1e21_V_per_m2": -6.09, "asymmetry": 0.45, "isotope": "17O", "quadrupole_coupling_size_MHz": 3.77, "highest_NQR_line_MHz": 1.09}}}, "structure": {"cell": {"a": 10.613, "b": 5.684, "c": 7.637, "beta": 128.12}, "sites": [["Sr", "2a", 0, 0, 0], ["Mn", "4h", 0, 0.2515, 0.5], ["Mn", "4i", 0.2589, 0, 0.5158], ["O", "4i", 0.0269, 0, 0.3559], ["O", "4i", 0.4806, 0, 0.6529], ["O", "8j", 0.2309, 0.2414, 0.3192]], "relaxed_in": "r²SCAN+U (U = 1.7 eV on Mn)", "starting_structure": "a calculated one from the Alexandria database"}, "ground_state": {"method": "r²SCAN+U", "program": "dft", "energy_above_hull_meV_per_atom": 28, "magnetic_order": "ferromagnetic", "kind_of_order_is_decided_in_this_method": false}, "notes_on_the_results": {"notes": ["By Löwdin's projections, Mn1's d orbitals hold 5.03 electrons, and dxy + dx²−y² − (dxz + dyz)/2 − dz² is −0.03, with z along the axis of Vzz; Mn2's d orbitals hold 4.98 electrons, and dxy + dx²−y² − (dxz + dyz)/2 − dz² is 0.00, with z along the axis of Vzz. These counts move charge from anions to cations, so they compare only between sites with like neighbours, and to about 0.03 electron. A positive imbalance makes Vzz more positive, but uneven p orbitals, which aren't counted, often outweigh it.", "Where the asymmetry is near 1, Vzz's sign and axis say little.", "The remaining notes are on the crystal's structure and ground state.", "The magnetic order is undecided, since the lowest states are too close to rank with confidence.", "The gap depends on the order: in r²SCAN+U and on the same k-points, another state, with opposed spins and no net moment, has a gap that is 0.09 eV wider.", "The electrons with a U may settle in several states, and this is the lowest that a search found in this cell."]}, "run_times": {"this_property": ["r²SCAN+U single point with electric field gradients (13 atoms, 256 k-points, spin-polarised): 31 s on 16 vCPUs (AMD EPYC).", "r²SCAN+U single point (13 atoms, 256 k-points, spin-polarised): 30 s on 16 vCPUs (AMD EPYC).", "Together these used 16 vCPU-minutes."]}}